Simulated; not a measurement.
{"material": "amorphous Nd₀.₇Ti₀.₃O₁.₆₅ on GaN", "family": "amorphous insulators on GaN and silicon carbide", "design": {"channel": "GaN", "host": "Nd", "guest": "Ti", "share": 0.3, "nitrogen": 0}, "what": "one periodic stack of partly crystallised Nd₀.₇Ti₀.₃O₁.₆₅ and GaN(0001), with two interfaces", "formula": "Ga120Nd28Ti12H18N120O75", "method": "Quenched from the melt with the learned potential PET-MAD, and partly relaxed in r²SCAN (our DFT code) with the channel's inner planes held. The barriers use this stack's line-up, HSE06 edges for the channel, and dielectric-dependent PBE0 edges for the vibrating glass. The channel is two mirrored halves, whose backs are capped with hydrogen and face each other across a gap.", "check_against_measurements": {"summary": "Barriers for holes were compared with 18 photoemission values from three groups, mostly of simple oxides on GaN. A change of insulator within one group's values was 0.63 eV off, against 1.03 eV for predicting no change, but among the metal oxides alone it was hardly better than predicting no change. Barriers for electrons failed the same check (1.6 eV off, no better than no change), and oxynitrides, the interface's own dipole and the other properties are unchecked.", "properties": {"barrier for holes": {"bar": "missed, with an error in a change of 0.63 eV, where 0.5 was allowed and predicting no change gives 1.03", "least_change_taken_as_resolved": "0.65 eV"}}, "failed": {"barrier for electrons": "an error in a change of 1.63 eV, against a bar of 0.50 and 1.60 for predicting no change"}}, "known_limit": "Against 12 measured cases on GaN and SiC, ten of this method's conduction edges were within about 0.8 eV, as often high as low. MgO's was about 3 eV too low, and that of an oxide of Al and Ti 1.5 eV too high. So a change in the barrier for electrons between insulators was no better than predicting none. Where our DFT code holds a lanthanide's 4f shell in the core, it uses pslibrary's PAW files with an added f projector. That projector was set by agreement with VASP, so a repeat in VASP isn't wholly independent.", "caveats": ["The learned potential treated Nd as La. DFT has Nd with its 4f shell in the core, so the edges leave out any 4f levels.", "By our own rule, a cell is partly crystallised if its cations' strongest Bragg peak is over half a perfect crystal's. Glassy ones have 0.15 to 0.4 of it, and some lie between.", "The hybrid's gaps of these glasses can miss those of real films by about 2 eV either way. Silica's is 9.9 eV against a measured 8.9 (Afanas'ev and Stesmans, 2000), and MgO's barriers on GaN are 2.3 eV for holes and 0.1 for electrons, against a measured 1.2 and 2.8 (Supardan and colleagues, 2019)."], "quench_ps": 13.8, "partly_crystallised": true, "strongest_bragg_peak_of_the_cations": 0.611, "barriers_ev": {"electrons": 1.53, "holes": 0.606}, "r2scan_gap_at_one_k_point_ev": 2.371, "largest_force_left_ev_angstrom": 0.098, "structure_from_learned_potential": {"lattice_angstrom": [[9.567, 5.524, 0.0], [-9.567, 5.524, 0.0], [0.0, 0.0, 47.609]], "sites_fractional": [["Ga", 0.0011, 0.5031, 0.5932], ["Ga", 0.1695, 0.8406, 0.5902], ["Ga", 0.9982, 0.9998, 0.5806], ["Ga", 0.1613, 0.3343, 0.5875], ["Ga", 0.3374, 0.6617, 0.5872], ["Ga", 0.3324, 0.1685, 0.5881], ["Ga", 0.5002, 0.4975, 0.5863], ["Ga", 0.6644, 0.8302, 0.5889], ["Ga", 0.4992, 0.9926, 0.5912], ["Ga", 0.6633, 0.3275, 0.5891], ["Ga", 0.8375, 0.6724, 0.5911], ["Ga", 0.8308, 0.1688, 0.5936], ["N", 0.1689, 0.6696, 0.5778], ["N", 0.3367, 0.0035, 0.5763], ["N", 0.1647, 0.1678, 0.5749], ["N", 0.331, 0.4937, 0.5738], ["N", 0.501, 0.8308, 0.5749], ["N", 0.4993, 0.3313, 0.5747], ["N", 0.6688, 0.6662, 0.5758], ["N", 0.8307, 0.0011, 0.577], ["N", 0.6654, 0.1608, 0.5767], ["N", 0.8338, 0.5014, 0.5779], ["N", 0.0021, 0.8346, 0.5749], ["N", 0.9944, 0.3341, 0.5771], ["Ga", 0.1661, 0.6663, 0.5357], ["Ga", 0.3344, 0.0002, 0.5352], ["Ga", 0.1687, 0.1689, 0.5333], ["Ga", 0.3332, 0.4995, 0.5335], ["Ga", 0.5, 0.8337, 0.5344], ["Ga", 0.5006, 0.3329, 0.5341], ["Ga", 0.6677, 0.6669, 0.5347], ["Ga", 0.8305, 0.0009, 0.5344], ["Ga", 0.6664, 0.1654, 0.5356], ["Ga", 0.8338, 0.5, 0.536], ["Ga", 0.0003, 0.831, 0.5337], ["Ga", 0.9979, 0.3336, 0.5356], ["N", 0.0, 0.5, 0.5213], ["N", 0.1667, 0.8333, 0.5213], ["N", 0.0, 0.0, 0.5213], ["N", 0.1667, 0.3333, 0.5213], ["N", 0.3333, 0.6667, 0.5213], ["N", 0.3333, 0.1667, 0.5213], ["N", 0.5, 0.5, 0.5213], ["N", 0.6667, 0.8333, 0.5213], ["N", 0.5, 0.0, 0.5213], ["N", 0.6667, 0.3333, 0.5213], ["N", 0.8333, 0.6667, 0.5213], ["N", 0.8333, 0.1667, 0.5213], ["Ga", 0.0, 0.5, 0.4802], ["Ga", 0.1667, 0.8333, 0.4802], ["Ga", 0.0, 0.0, 0.4802], ["Ga", 0.1667, 0.3333, 0.4802], ["Ga", 0.3333, 0.6667, 0.4802], ["Ga", 0.3333, 0.1667, 0.4802], ["Ga", 0.5, 0.5, 0.4802], ["Ga", 0.6667, 0.8333, 0.4802], ["Ga", 0.5, 0.0, 0.4802], ["Ga", 0.6667, 0.3333, 0.4802], ["Ga", 0.8333, 0.6667, 0.4802], ["Ga", 0.8333, 0.1667, 0.4802], ["N", 0.1667, 0.6667, 0.4668], ["N", 0.3333, 1.0, 0.4668], ["N", 0.1667, 0.1667, 0.4668], ["N", 0.3333, 0.5, 0.4668], ["N", 0.5, 0.8333, 0.4668], ["N", 0.5, 0.3333, 0.4668], ["N", 0.6667, 0.6667, 0.4668], ["N", 0.8333, 1.0, 0.4668], ["N", 0.6667, 0.1667, 0.4668], ["N", 0.8333, 0.5, 0.4668], ["N", 0.0, 0.8333, 0.4668], ["N", 1.0, 0.3333, 0.4668], ["Ga", 0.1667, 0.6667, 0.4257], ["Ga", 0.3333, 1.0, 0.4257], ["Ga", 0.1667, 0.1667, 0.4257], ["Ga", 0.3333, 0.5, 0.4257], ["Ga", 0.5, 0.8333, 0.4257], ["Ga", 0.5, 0.3333, 0.4257], ["Ga", 0.6667, 0.6667, 0.4257], ["Ga", 0.8333, 1.0, 0.4257], ["Ga", 0.6667, 0.1667, 0.4257], ["Ga", 0.8333, 0.5, 0.4257], ["Ga", 0.0, 0.8333, 0.4257], ["Ga", 1.0, 0.3333, 0.4257], ["N", 0.0, 0.5, 0.4122], ["N", 0.1667, 0.8333, 0.4122], ["N", 0.0, 0.0, 0.4122], ["N", 0.1667, 0.3333, 0.4122], ["N", 0.3333, 0.6667, 0.4122], ["N", 0.3333, 0.1667, 0.4122], ["N", 0.5, 0.5, 0.4122], ["N", 0.6667, 0.8333, 0.4122], ["N", 0.5, 0.0, 0.4122], ["N", 0.6667, 0.3333, 0.4122], ["N", 0.8333, 0.6667, 0.4122], ["N", 0.8333, 0.1667, 0.4122], ["Ga", 0.0, 0.5, 0.3711], ["Ga", 0.1667, 0.8333, 0.3711], ["Ga", 0.0, 0.0, 0.3711], ["Ga", 0.1667, 0.3333, 0.3711], ["Ga", 0.3333, 0.6667, 0.3711], ["Ga", 0.3333, 0.1667, 0.3711], ["Ga", 0.5, 0.5, 0.3711], ["Ga", 0.6667, 0.8333, 0.3711], ["Ga", 0.5, 0.0, 0.3711], ["Ga", 0.6667, 0.3333, 0.3711], ["Ga", 0.8333, 0.6667, 0.3711], ["Ga", 0.8333, 0.1667, 0.3711], ["N", 0.1667, 0.6667, 0.3577], ["N", 0.3333, 1.0, 0.3577], ["N", 0.1667, 0.1667, 0.3577], ["N", 0.3333, 0.5, 0.3577], ["N", 0.5, 0.8333, 0.3577], ["N", 0.5, 0.3333, 0.3577], ["N", 0.6667, 0.6667, 0.3577], ["N", 0.8333, 1.0, 0.3577], ["N", 0.6667, 0.1667, 0.3577], ["N", 0.8333, 0.5, 0.3577], ["N", 0.0, 0.8333, 0.3577], ["N", 1.0, 0.3333, 0.3577], ["H", 0.3333, 1.0, 0.3363], ["H", 0.1667, 0.1667, 0.3363], ["H", 0.3333, 0.5, 0.3363], ["H", 0.5, 0.8333, 0.3363], ["H", 0.6667, 0.6667, 0.3363], ["H", 0.6667, 0.1667, 0.3363], ["H", 0.8333, 0.5, 0.3363], ["H", 0.0, 0.8333, 0.3363], ["H", 1.0, 0.3333, 0.3363], ["Ga", 0.9925, 0.4938, 0.0017], ["Ga", 0.1699, 0.842, 0.0], ["Ga", 0.9988, 0.998, 0.0021], ["Ga", 0.1649, 0.3338, 0.0091], ["Ga", 0.319, 0.662, 0.9996], ["Ga", 0.3352, 0.1738, 0.9979], ["Ga", 0.4994, 0.5109, 0.0002], ["Ga", 0.6709, 0.8342, 0.0015], ["Ga", 0.5043, 0.9996, 0.9963], ["Ga", 0.6637, 0.3333, 0.9986], ["Ga", 0.8358, 0.666, 0.9998], ["Ga", 0.8418, 0.1659, 0.9994], ["N", 0.1583, 0.6676, 0.0137], ["N", 0.3411, 0.0084, 0.012], ["N", 0.1663, 0.1662, 0.0137], ["N", 0.3299, 0.5027, 0.0145], ["N", 0.4966, 0.8283, 0.0114], ["N", 0.4987, 0.34, 0.0124], ["N", 0.6708, 0.6685, 0.014], ["N", 0.834, 0.9998, 0.0147], ["N", 0.6704, 0.1662, 0.0114], ["N", 0.828, 0.4983, 0.0137], ["N", 0.0005, 0.833, 0.0142], ["N", 0.9991, 0.3332, 0.0158], ["Ga", 0.1656, 0.6671, 0.0546], ["Ga", 0.3353, 0.0014, 0.0536], ["Ga", 0.1673, 0.1645, 0.0556], ["Ga", 0.3353, 0.5027, 0.0559], ["Ga", 0.4996, 0.8335, 0.0537], ["Ga", 0.5002, 0.3341, 0.0538], ["Ga", 0.668, 0.667, 0.0548], ["Ga", 0.8333, 0.0003, 0.0552], ["Ga", 0.6667, 0.1663, 0.0533], ["Ga", 0.8318, 0.4998, 0.0546], ["Ga", 0.9999, 0.8322, 0.0549], ["Ga", 0.9977, 0.3331, 0.0564], ["N", 0.0, 0.5, 0.068], ["N", 0.1667, 0.8333, 0.068], ["N", 0.0, 0.0, 0.068], ["N", 0.1667, 0.3333, 0.068], ["N", 0.3333, 0.6667, 0.068], ["N", 0.3333, 0.1667, 0.068], ["N", 0.5, 0.5, 0.068], ["N", 0.6667, 0.8333, 0.068], ["N", 0.5, 0.0, 0.068], ["N", 0.6667, 0.3333, 0.068], ["N", 0.8333, 0.6667, 0.068], ["N", 0.8333, 0.1667, 0.068], ["Ga", 0.0, 0.5, 0.1091], ["Ga", 0.1667, 0.8333, 0.1091], ["Ga", 0.0, 0.0, 0.1091], ["Ga", 0.1667, 0.3333, 0.1091], ["Ga", 0.3333, 0.6667, 0.1091], ["Ga", 0.3333, 0.1667, 0.1091], ["Ga", 0.5, 0.5, 0.1091], ["Ga", 0.6667, 0.8333, 0.1091], ["Ga", 0.5, 0.0, 0.1091], ["Ga", 0.6667, 0.3333, 0.1091], ["Ga", 0.8333, 0.6667, 0.1091], ["Ga", 0.8333, 0.1667, 0.1091], ["N", 0.1667, 0.6667, 0.1226], ["N", 0.3333, 1.0, 0.1226], ["N", 0.1667, 0.1667, 0.1226], ["N", 0.3333, 0.5, 0.1226], ["N", 0.5, 0.8333, 0.1226], ["N", 0.5, 0.3333, 0.1226], ["N", 0.6667, 0.6667, 0.1226], ["N", 0.8333, 1.0, 0.1226], ["N", 0.6667, 0.1667, 0.1226], ["N", 0.8333, 0.5, 0.1226], ["N", 0.0, 0.8333, 0.1226], ["N", 1.0, 0.3333, 0.1226], ["Ga", 0.1667, 0.6667, 0.1637], ["Ga", 0.3333, 1.0, 0.1637], ["Ga", 0.1667, 0.1667, 0.1637], ["Ga", 0.3333, 0.5, 0.1637], ["Ga", 0.5, 0.8333, 0.1637], ["Ga", 0.5, 0.3333, 0.1637], ["Ga", 0.6667, 0.6667, 0.1637], ["Ga", 0.8333, 1.0, 0.1637], ["Ga", 0.6667, 0.1667, 0.1637], ["Ga", 0.8333, 0.5, 0.1637], ["Ga", 0.0, 0.8333, 0.1637], ["Ga", 1.0, 0.3333, 0.1637], ["N", 0.0, 0.5, 0.1771], ["N", 0.1667, 0.8333, 0.1771], ["N", 0.0, 0.0, 0.1771], ["N", 0.1667, 0.3333, 0.1771], ["N", 0.3333, 0.6667, 0.1771], ["N", 0.3333, 0.1667, 0.1771], ["N", 0.5, 0.5, 0.1771], ["N", 0.6667, 0.8333, 0.1771], ["N", 0.5, 0.0, 0.1771], ["N", 0.6667, 0.3333, 0.1771], ["N", 0.8333, 0.6667, 0.1771], ["N", 0.8333, 0.1667, 0.1771], ["Ga", 0.0, 0.5, 0.2182], ["Ga", 0.1667, 0.8333, 0.2182], ["Ga", 0.0, 0.0, 0.2182], ["Ga", 0.1667, 0.3333, 0.2182], ["Ga", 0.3333, 0.6667, 0.2182], ["Ga", 0.3333, 0.1667, 0.2182], ["Ga", 0.5, 0.5, 0.2182], ["Ga", 0.6667, 0.8333, 0.2182], ["Ga", 0.5, 0.0, 0.2182], ["Ga", 0.6667, 0.3333, 0.2182], ["Ga", 0.8333, 0.6667, 0.2182], ["Ga", 0.8333, 0.1667, 0.2182], ["N", 0.1667, 0.6667, 0.2317], ["N", 0.3333, 1.0, 0.2317], ["N", 0.1667, 0.1667, 0.2317], ["N", 0.3333, 0.5, 0.2317], ["N", 0.5, 0.8333, 0.2317], ["N", 0.5, 0.3333, 0.2317], ["N", 0.6667, 0.6667, 0.2317], ["N", 0.8333, 1.0, 0.2317], ["N", 0.6667, 0.1667, 0.2317], ["N", 0.8333, 0.5, 0.2317], ["N", 0.0, 0.8333, 0.2317], ["N", 1.0, 0.3333, 0.2317], ["H", 0.3333, 1.0, 0.2531], ["H", 0.1667, 0.1667, 0.2531], ["H", 0.3333, 0.5, 0.2531], ["H", 0.5, 0.8333, 0.2531], ["H", 0.6667, 0.6667, 0.2531], ["H", 0.6667, 0.1667, 0.2531], ["H", 0.8333, 0.5, 0.2531], ["H", 0.0, 0.8333, 0.2531], ["H", 1.0, 0.3333, 0.2531], ["O", 0.2548, 0.9586, 0.8522], ["Ti", 0.2222, 0.9575, 0.7156], ["Ti", 0.5188, 0.6622, 0.6465], ["O", 0.0622, 0.9635, 0.718], ["O", 0.6977, 0.7828, 0.8519], ["Nd", 0.0037, 0.3391, 0.6651], ["O", 0.3516, 0.6652, 0.7582], ["O", 0.0162, 0.9712, 0.8406], ["O", 0.872, 0.6863, 0.6904], ["O", 0.9289, 0.4748, 0.903], ["Ti", 0.0031, 0.1039, 0.7163], ["O", 0.0907, 0.2386, 0.8547], ["Nd", 0.4075, 0.9028, 0.7642], ["O", 0.8613, 0.4118, 0.6887], ["O", 0.5084, 0.9786, 0.9573], ["O", 0.6364, 0.3057, 0.6268], ["O", 0.322, 0.1985, 0.9596], ["O", 0.1632, 0.3333, 0.6269], ["Ti", 0.6651, 0.024, 0.8155], ["O", 0.6453, 0.0347, 0.853], ["O", 0.2376, 0.1677, 0.8144], ["O", 0.6215, 0.5463, 0.8916], ["O", 0.7522, 0.545, 0.7951], ["O", 0.4983, 0.2319, 0.9025], ["O", 0.1992, 0.8096, 0.74], ["Nd", 0.3991, 0.2947, 0.717], ["O", 0.8513, 0.6829, 0.9595], ["Nd", 0.4005, 0.5925, 0.7997], ["O", 0.1783, 0.8618, 0.9618], ["Ti", 0.3189, 0.3459, 0.6416], ["Nd", 0.0857, 0.4401, 0.8714], ["Ti", 0.739, 0.8788, 0.7525], ["Nd", 0.6896, 0.2455, 0.7173], ["O", 0.165, 0.8199, 0.6864], ["O", 0.4824, 0.9539, 0.629], ["O", 0.8735, 0.8788, 0.909], ["O", 0.017, 0.5136, 0.6321], ["O", 0.4898, 0.5606, 0.9636], ["Nd", 0.9984, 0.5707, 0.8068], ["O", 0.4872, 0.4864, 0.6261], ["O", 0.2318, 0.8052, 0.9015], ["O", 0.4622, 0.7393, 0.6744], ["Ti", 0.5554, 0.6413, 0.8714], ["O", 0.3266, 0.4013, 0.6768], ["Nd", 0.349, 0.582, 0.7137], ["Ti", 0.197, 0.9778, 0.8175], ["O", 0.9162, 0.4032, 0.8423], ["O", 0.648, 0.325, 0.9603], ["O", 0.9605, 0.4541, 0.9642], ["O", 0.9385, 0.2095, 0.9024], ["Ti", 0.6531, 0.544, 0.7632], ["O", 0.8797, 0.183, 0.7179], ["O", 0.39, 0.0859, 0.7364], ["Nd", 0.8466, 0.027, 0.8713], ["Ti", 0.8532, 0.8409, 0.9462], ["Nd", 0.7451, 0.4354, 0.8668], ["O", 0.0006, 0.9854, 0.963], ["O", 0.8984, 0.6575, 0.849], ["Ti", 0.7172, 0.6837, 0.7074], ["O", 0.2096, 0.6336, 0.8366], ["O", 0.4823, 0.7364, 0.891], ["O", 0.6559, 0.8124, 0.6282], ["Nd", 0.0074, 0.614, 0.7201], ["O", 0.6271, 0.6259, 0.6719], ["O", 0.5846, 0.0648, 0.6875], ["O", 0.3037, 0.3649, 0.9091], ["O", 0.3139, 0.1893, 0.627], ["O", 0.3561, 0.0165, 0.7995], ["O", 0.5398, 0.3178, 0.8422], ["O", 0.497, 0.8565, 0.8109], ["O", 0.4691, 0.4486, 0.7797], ["Nd", 0.3825, 0.8378, 0.8575], ["O", 0.0674, 0.8151, 0.8014], ["Nd", 0.8361, 0.7769, 0.8144], ["O", 0.9552, 0.4592, 0.7611], ["O", 0.7044, 0.8451, 0.962], ["Nd", 0.3406, 0.2549, 0.8703], ["Nd", 0.5103, 0.2649, 0.7973], ["O", 0.1586, 0.262, 0.7243], ["Nd", 0.7048, 0.9832, 0.6663], ["O", 0.7186, 0.8503, 0.7128], ["Nd", 0.3496, 0.0315, 0.9311], ["Nd", 0.1127, 0.1938, 0.9327], ["Nd", 0.4822, 0.754, 0.9403], ["Nd", 0.7541, 0.4979, 0.6552], ["O", 0.5498, 0.5528, 0.7258], ["O", 0.3599, 0.6341, 0.6248], ["O", 0.157, 0.5546, 0.6909], ["Nd", 0.9022, 0.2309, 0.7685], ["O", 0.8329, 0.1626, 0.6323], ["O", 0.6262, 0.3755, 0.7495], ["O", 0.1772, 0.0645, 0.9029], ["O", 0.8024, 0.6949, 0.7433], ["O", 0.6608, 0.9831, 0.7599], ["Ti", 0.0701, 0.1707, 0.8203], ["Nd", 0.4598, 0.1222, 0.6543], ["Nd", 0.0493, 0.8451, 0.8799], ["O", 0.1738, 0.8689, 0.6283], ["O", 0.9674, 0.0751, 0.6775], ["Nd", 0.2454, 0.725, 0.6512], ["O", 0.0983, 0.3129, 0.7981], ["O", 0.6546, 0.7386, 0.7805], ["Nd", 0.5213, 0.4107, 0.9345], ["O", 0.2833, 0.0952, 0.6859], ["O", 0.6738, 0.1701, 0.7973], ["O", 0.864, 0.7088, 0.6287], ["O", 0.9013, 0.1778, 0.963], ["O", 0.9178, 0.0171, 0.7563], ["Nd", 0.8037, 0.2713, 0.9354], ["O", 0.8548, 0.0602, 0.8155], ["Nd", 0.0277, 0.8939, 0.6615], ["O", 0.2757, 0.6493, 0.9615], ["O", 0.4205, 0.5227, 0.8482], ["O", 0.5727, 0.3213, 0.6867], ["Nd", 0.0781, 0.6516, 0.9393]]}, "structure_after_r2scan": {"lattice_angstrom": [[9.567, 5.524, 0.0], [-9.567, 5.524, 0.0], [0.0, 0.0, 47.609]], "sites_fractional": [["Ga", 0.0029, 0.5025, 0.5939], ["Ga", 0.1708, 0.8382, 0.5913], ["Ga", 0.999, 0.9983, 0.5818], ["Ga", 0.1626, 0.3331, 0.5889], ["Ga", 0.3376, 0.6611, 0.5882], ["Ga", 0.3342, 0.166, 0.5883], ["Ga", 0.4994, 0.4953, 0.587], ["Ga", 0.6631, 0.8266, 0.5901], ["Ga", 0.5005, 0.9915, 0.5916], ["Ga", 0.6652, 0.3282, 0.5896], ["Ga", 0.839, 0.6718, 0.5917], ["Ga", 0.8319, 0.167, 0.5941], ["N", 0.1695, 0.668, 0.5778], ["N", 0.3371, 0.0008, 0.5763], ["N", 0.1657, 0.167, 0.5753], ["N", 0.331, 0.4929, 0.5744], ["N", 0.5016, 0.8292, 0.5753], ["N", 0.5003, 0.3305, 0.5747], ["N", 0.6686, 0.6643, 0.5763], ["N", 0.8302, 0.9981, 0.5775], ["N", 0.667, 0.1609, 0.577], ["N", 0.836, 0.5011, 0.5779], ["N", 0.0041, 0.8341, 0.5752], ["N", 0.9962, 0.3329, 0.5776], ["Ga", 0.1663, 0.6663, 0.5361], ["Ga", 0.3344, 0.9996, 0.5355], ["Ga", 0.1685, 0.1688, 0.5339], ["Ga", 0.333, 0.4994, 0.5341], ["Ga", 0.5001, 0.8334, 0.5349], ["Ga", 0.5008, 0.3331, 0.5344], ["Ga", 0.6676, 0.6667, 0.5352], ["Ga", 0.8303, 0.0004, 0.535], ["Ga", 0.6665, 0.1654, 0.536], ["Ga", 0.8342, 0.5001, 0.5364], ["Ga", 0.0006, 0.8311, 0.5342], ["Ga", 0.9983, 0.3337, 0.5361], ["N", 0.0, 0.5, 0.5213], ["N", 0.1667, 0.8333, 0.5213], ["N", 0.0, 0.0, 0.5213], ["N", 0.1667, 0.3333, 0.5213], ["N", 0.3333, 0.6667, 0.5213], ["N", 0.3333, 0.1667, 0.5213], ["N", 0.5, 0.5, 0.5213], ["N", 0.6667, 0.8333, 0.5213], ["N", 0.5, 0.0, 0.5213], ["N", 0.6667, 0.3333, 0.5213], ["N", 0.8333, 0.6667, 0.5213], ["N", 0.8333, 0.1667, 0.5213], ["Ga", 0.0, 0.5, 0.4802], ["Ga", 0.1667, 0.8333, 0.4802], ["Ga", 0.0, 0.0, 0.4802], ["Ga", 0.1667, 0.3333, 0.4802], ["Ga", 0.3333, 0.6667, 0.4802], ["Ga", 0.3333, 0.1667, 0.4802], ["Ga", 0.5, 0.5, 0.4802], ["Ga", 0.6667, 0.8333, 0.4802], ["Ga", 0.5, 0.0, 0.4802], ["Ga", 0.6667, 0.3333, 0.4802], ["Ga", 0.8333, 0.6667, 0.4802], ["Ga", 0.8333, 0.1667, 0.4802], ["N", 0.1667, 0.6667, 0.4668], ["N", 0.3333, 1.0, 0.4668], ["N", 0.1667, 0.1667, 0.4668], ["N", 0.3333, 0.5, 0.4668], ["N", 0.5, 0.8333, 0.4668], ["N", 0.5, 0.3333, 0.4668], ["N", 0.6667, 0.6667, 0.4668], ["N", 0.8333, 1.0, 0.4668], ["N", 0.6667, 0.1667, 0.4668], ["N", 0.8333, 0.5, 0.4668], ["N", 0.0, 0.8333, 0.4668], ["N", 1.0, 0.3333, 0.4668], ["Ga", 0.1667, 0.6667, 0.4257], ["Ga", 0.3333, 1.0, 0.4257], ["Ga", 0.1667, 0.1667, 0.4257], ["Ga", 0.3333, 0.5, 0.4257], ["Ga", 0.5, 0.8333, 0.4257], ["Ga", 0.5, 0.3333, 0.4257], ["Ga", 0.6667, 0.6667, 0.4257], ["Ga", 0.8333, 1.0, 0.4257], ["Ga", 0.6667, 0.1667, 0.4257], ["Ga", 0.8333, 0.5, 0.4257], ["Ga", 0.0, 0.8333, 0.4257], ["Ga", 1.0, 0.3333, 0.4257], ["N", 0.0, 0.5, 0.4122], ["N", 0.1667, 0.8333, 0.4122], ["N", 0.0, 0.0, 0.4122], ["N", 0.1667, 0.3333, 0.4122], ["N", 0.3333, 0.6667, 0.4122], ["N", 0.3333, 0.1667, 0.4122], ["N", 0.5, 0.5, 0.4122], ["N", 0.6667, 0.8333, 0.4122], ["N", 0.5, 0.0, 0.4122], ["N", 0.6667, 0.3333, 0.4122], ["N", 0.8333, 0.6667, 0.4122], ["N", 0.8333, 0.1667, 0.4122], ["Ga", 0.0, 0.5, 0.3711], ["Ga", 0.1667, 0.8333, 0.3711], ["Ga", 0.0, 0.0, 0.3711], ["Ga", 0.1667, 0.3333, 0.3711], ["Ga", 0.3333, 0.6667, 0.3711], ["Ga", 0.3333, 0.1667, 0.3711], ["Ga", 0.5, 0.5, 0.3711], ["Ga", 0.6667, 0.8333, 0.3711], ["Ga", 0.5, 0.0, 0.3711], ["Ga", 0.6667, 0.3333, 0.3711], ["Ga", 0.8333, 0.6667, 0.3711], ["Ga", 0.8333, 0.1667, 0.3711], ["N", 0.1667, 0.6667, 0.3577], ["N", 0.3333, 1.0, 0.3577], ["N", 0.1667, 0.1667, 0.3577], ["N", 0.3333, 0.5, 0.3577], ["N", 0.5, 0.8333, 0.3577], ["N", 0.5, 0.3333, 0.3577], ["N", 0.6667, 0.6667, 0.3577], ["N", 0.8333, 1.0, 0.3577], ["N", 0.6667, 0.1667, 0.3577], ["N", 0.8333, 0.5, 0.3577], ["N", 0.0, 0.8333, 0.3577], ["N", 1.0, 0.3333, 0.3577], ["H", 0.3333, 1.0, 0.3363], ["H", 0.1667, 0.1667, 0.3363], ["H", 0.3333, 0.5, 0.3363], ["H", 0.5, 0.8333, 0.3363], ["H", 0.6667, 0.6667, 0.3363], ["H", 0.6667, 0.1667, 0.3363], ["H", 0.8333, 0.5, 0.3363], ["H", 0.0, 0.8333, 0.3363], ["H", 1.0, 0.3333, 0.3363], ["Ga", 0.9929, 0.4965, 0.0011], ["Ga", 0.1685, 0.8413, 0.999], ["Ga", 0.9993, 0.9993, 0.001], ["Ga", 0.164, 0.3345, 0.0077], ["Ga", 0.3196, 0.6624, 0.9991], ["Ga", 0.3345, 0.1742, 0.9971], ["Ga", 0.5007, 0.5126, 0.9992], ["Ga", 0.6718, 0.8357, 0.0008], ["Ga", 0.5026, 0.999, 0.9952], ["Ga", 0.6636, 0.3338, 0.9972], ["Ga", 0.8358, 0.6672, 0.9992], ["Ga", 0.8428, 0.1681, 0.9985], ["N", 0.1598, 0.6689, 0.0135], ["N", 0.3399, 0.0082, 0.0115], ["N", 0.1662, 0.1671, 0.0134], ["N", 0.3303, 0.503, 0.014], ["N", 0.4973, 0.8293, 0.0112], ["N", 0.4989, 0.3407, 0.0118], ["N", 0.6715, 0.6703, 0.0137], ["N", 0.835, 0.0016, 0.0142], ["N", 0.6698, 0.1662, 0.0107], ["N", 0.8273, 0.499, 0.0133], ["N", 0.0006, 0.8344, 0.0138], ["N", 0.9992, 0.3354, 0.0155], ["Ga", 0.1656, 0.6674, 0.0542], ["Ga", 0.3352, 0.0014, 0.0531], ["Ga", 0.1672, 0.1648, 0.0551], ["Ga", 0.3351, 0.5024, 0.0553], ["Ga", 0.4996, 0.8336, 0.0533], ["Ga", 0.5003, 0.3343, 0.0532], ["Ga", 0.6681, 0.6672, 0.0544], ["Ga", 0.8335, 0.0005, 0.0547], ["Ga", 0.6666, 0.1663, 0.0527], ["Ga", 0.8314, 0.4998, 0.0541], ["Ga", 0.9999, 0.8324, 0.0544], ["Ga", 0.9979, 0.3334, 0.0559], ["N", 0.0, 0.5, 0.068], ["N", 0.1667, 0.8333, 0.068], ["N", 0.0, 0.0, 0.068], ["N", 0.1667, 0.3333, 0.068], ["N", 0.3333, 0.6667, 0.068], ["N", 0.3333, 0.1667, 0.068], ["N", 0.5, 0.5, 0.068], ["N", 0.6667, 0.8333, 0.068], ["N", 0.5, 0.0, 0.068], ["N", 0.6667, 0.3333, 0.068], ["N", 0.8333, 0.6667, 0.068], ["N", 0.8333, 0.1667, 0.068], ["Ga", 0.0, 0.5, 0.1091], ["Ga", 0.1667, 0.8333, 0.1091], ["Ga", 0.0, 0.0, 0.1091], ["Ga", 0.1667, 0.3333, 0.1091], ["Ga", 0.3333, 0.6667, 0.1091], ["Ga", 0.3333, 0.1667, 0.1091], ["Ga", 0.5, 0.5, 0.1091], ["Ga", 0.6667, 0.8333, 0.1091], ["Ga", 0.5, 0.0, 0.1091], ["Ga", 0.6667, 0.3333, 0.1091], ["Ga", 0.8333, 0.6667, 0.1091], ["Ga", 0.8333, 0.1667, 0.1091], ["N", 0.1667, 0.6667, 0.1226], ["N", 0.3333, 1.0, 0.1226], ["N", 0.1667, 0.1667, 0.1226], ["N", 0.3333, 0.5, 0.1226], ["N", 0.5, 0.8333, 0.1226], ["N", 0.5, 0.3333, 0.1226], ["N", 0.6667, 0.6667, 0.1226], ["N", 0.8333, 1.0, 0.1226], ["N", 0.6667, 0.1667, 0.1226], ["N", 0.8333, 0.5, 0.1226], ["N", 0.0, 0.8333, 0.1226], ["N", 1.0, 0.3333, 0.1226], ["Ga", 0.1667, 0.6667, 0.1637], ["Ga", 0.3333, 1.0, 0.1637], ["Ga", 0.1667, 0.1667, 0.1637], ["Ga", 0.3333, 0.5, 0.1637], ["Ga", 0.5, 0.8333, 0.1637], ["Ga", 0.5, 0.3333, 0.1637], ["Ga", 0.6667, 0.6667, 0.1637], ["Ga", 0.8333, 1.0, 0.1637], ["Ga", 0.6667, 0.1667, 0.1637], ["Ga", 0.8333, 0.5, 0.1637], ["Ga", 0.0, 0.8333, 0.1637], ["Ga", 1.0, 0.3333, 0.1637], ["N", 0.0, 0.5, 0.1771], ["N", 0.1667, 0.8333, 0.1771], ["N", 0.0, 0.0, 0.1771], ["N", 0.1667, 0.3333, 0.1771], ["N", 0.3333, 0.6667, 0.1771], ["N", 0.3333, 0.1667, 0.1771], ["N", 0.5, 0.5, 0.1771], ["N", 0.6667, 0.8333, 0.1771], ["N", 0.5, 0.0, 0.1771], ["N", 0.6667, 0.3333, 0.1771], ["N", 0.8333, 0.6667, 0.1771], ["N", 0.8333, 0.1667, 0.1771], ["Ga", 0.0, 0.5, 0.2182], ["Ga", 0.1667, 0.8333, 0.2182], ["Ga", 0.0, 0.0, 0.2182], ["Ga", 0.1667, 0.3333, 0.2182], ["Ga", 0.3333, 0.6667, 0.2182], ["Ga", 0.3333, 0.1667, 0.2182], ["Ga", 0.5, 0.5, 0.2182], ["Ga", 0.6667, 0.8333, 0.2182], ["Ga", 0.5, 0.0, 0.2182], ["Ga", 0.6667, 0.3333, 0.2182], ["Ga", 0.8333, 0.6667, 0.2182], ["Ga", 0.8333, 0.1667, 0.2182], ["N", 0.1667, 0.6667, 0.2317], ["N", 0.3333, 1.0, 0.2317], ["N", 0.1667, 0.1667, 0.2317], ["N", 0.3333, 0.5, 0.2317], ["N", 0.5, 0.8333, 0.2317], ["N", 0.5, 0.3333, 0.2317], ["N", 0.6667, 0.6667, 0.2317], ["N", 0.8333, 1.0, 0.2317], ["N", 0.6667, 0.1667, 0.2317], ["N", 0.8333, 0.5, 0.2317], ["N", 0.0, 0.8333, 0.2317], ["N", 1.0, 0.3333, 0.2317], ["H", 0.3333, 1.0, 0.2531], ["H", 0.1667, 0.1667, 0.2531], ["H", 0.3333, 0.5, 0.2531], ["H", 0.5, 0.8333, 0.2531], ["H", 0.6667, 0.6667, 0.2531], ["H", 0.6667, 0.1667, 0.2531], ["H", 0.8333, 0.5, 0.2531], ["H", 0.0, 0.8333, 0.2531], ["H", 1.0, 0.3333, 0.2531], ["O", 0.2547, 0.9541, 0.85], ["Ti", 0.2274, 0.9565, 0.7163], ["Ti", 0.5118, 0.652, 0.6487], ["O", 0.0875, 0.9955, 0.7213], ["O", 0.6784, 0.7727, 0.8496], ["Nd", 0.0002, 0.3392, 0.6664], ["O", 0.3627, 0.6707, 0.7583], ["O", 0.0041, 0.968, 0.8414], ["O", 0.8843, 0.7014, 0.6886], ["O", 0.9343, 0.4794, 0.9021], ["Ti", 0.0208, 0.1302, 0.7177], ["O", 0.0828, 0.2331, 0.856], ["Nd", 0.4086, 0.903, 0.7634], ["O", 0.8635, 0.4171, 0.6889], ["O", 0.4982, 0.9706, 0.9564], ["O", 0.6432, 0.3133, 0.6273], ["O", 0.3187, 0.1946, 0.9589], ["O", 0.1647, 0.3273, 0.6283], ["Ti", 0.6574, 0.0261, 0.8189], ["O", 0.6362, 0.0269, 0.8563], ["O", 0.234, 0.1682, 0.816], ["O", 0.6082, 0.5417, 0.8922], ["O", 0.7592, 0.5532, 0.7945], ["O", 0.4876, 0.2274, 0.9024], ["O", 0.1955, 0.8115, 0.7414], ["Nd", 0.4041, 0.2857, 0.7152], ["O", 0.85, 0.6864, 0.9594], ["Nd", 0.4356, 0.6176, 0.7985], ["O", 0.1726, 0.8546, 0.9608], ["Ti", 0.3189, 0.334, 0.6428], ["Nd", 0.0636, 0.4311, 0.8673], ["Ti", 0.7392, 0.9059, 0.7503], ["Nd", 0.6926, 0.2382, 0.7166], ["O", 0.1642, 0.8168, 0.6878], ["O", 0.4891, 0.9577, 0.6292], ["O", 0.8764, 0.8805, 0.9076], ["O", 0.0213, 0.5129, 0.6328], ["O", 0.4956, 0.5634, 0.9626], ["Nd", 0.9874, 0.5768, 0.8064], ["O", 0.4787, 0.4796, 0.6262], ["O", 0.2339, 0.814, 0.9007], ["O", 0.4566, 0.7237, 0.677], ["Ti", 0.5427, 0.6366, 0.8713], ["O", 0.3423, 0.4037, 0.6772], ["Nd", 0.3335, 0.5558, 0.7159], ["Ti", 0.1958, 0.9786, 0.8159], ["O", 0.8926, 0.4004, 0.8399], ["O", 0.6465, 0.3236, 0.9589], ["O", 0.9636, 0.4657, 0.9637], ["O", 0.9258, 0.2012, 0.902], ["Ti", 0.6554, 0.5236, 0.7614], ["O", 0.9024, 0.2132, 0.7195], ["O", 0.4055, 0.0777, 0.7321], ["Nd", 0.8406, 0.0185, 0.8707], ["Ti", 0.8532, 0.8415, 0.9452], ["Nd", 0.7408, 0.4454, 0.8668], ["O", 0.9996, 0.9877, 0.962], ["O", 0.887, 0.661, 0.8493], ["Ti", 0.7207, 0.6775, 0.7071], ["O", 0.1892, 0.6326, 0.8393], ["O", 0.4773, 0.7373, 0.8921], ["O", 0.6491, 0.8044, 0.6293], ["Nd", 0.0042, 0.6148, 0.7201], ["O", 0.6336, 0.6193, 0.6717], ["O", 0.6068, 0.0711, 0.6848], ["O", 0.2982, 0.3592, 0.9094], ["O", 0.3203, 0.1811, 0.6269], ["O", 0.349, 0.0214, 0.7956], ["O", 0.5378, 0.3234, 0.8431], ["O", 0.4923, 0.8607, 0.8108], ["O", 0.4821, 0.4551, 0.7815], ["Nd", 0.3701, 0.8261, 0.8586], ["O", 0.0567, 0.8179, 0.8011], ["Nd", 0.8307, 0.7795, 0.8142], ["O", 0.9552, 0.4668, 0.7623], ["O", 0.7052, 0.8489, 0.9614], ["Nd", 0.3369, 0.2553, 0.8701], ["Nd", 0.5054, 0.2631, 0.7987], ["O", 0.1844, 0.2918, 0.7232], ["Nd", 0.7156, 0.9774, 0.6647], ["O", 0.732, 0.8495, 0.7127], ["Nd", 0.3433, 0.0308, 0.9297], ["Nd", 0.1004, 0.1832, 0.9289], ["Nd", 0.4869, 0.756, 0.9401], ["Nd", 0.763, 0.5022, 0.6564], ["O", 0.5504, 0.5451, 0.726], ["O", 0.3587, 0.6363, 0.6257], ["O", 0.1558, 0.5499, 0.6911], ["Nd", 0.8907, 0.2398, 0.7713], ["O", 0.8388, 0.1587, 0.6326], ["O", 0.611, 0.3473, 0.7513], ["O", 0.1756, 0.0622, 0.9013], ["O", 0.8086, 0.6441, 0.7386], ["O", 0.6554, 0.009, 0.7528], ["Ti", 0.0622, 0.1659, 0.8213], ["Nd", 0.4746, 0.1271, 0.6546], ["Nd", 0.0514, 0.8474, 0.8776], ["O", 0.1761, 0.8595, 0.6294], ["O", 0.9738, 0.087, 0.6792], ["Nd", 0.242, 0.7151, 0.6536], ["O", 0.0788, 0.3032, 0.7995], ["O", 0.6733, 0.7655, 0.7773], ["Nd", 0.5064, 0.4004, 0.9336], ["O", 0.2852, 0.0915, 0.6833], ["O", 0.6678, 0.1702, 0.7992], ["O", 0.8684, 0.7099, 0.6289], ["O", 0.9079, 0.1874, 0.9625], ["O", 0.9187, 0.0397, 0.7557], ["Nd", 0.8168, 0.2882, 0.9347], ["O", 0.8421, 0.054, 0.8172], ["Nd", 0.0431, 0.8997, 0.6625], ["O", 0.2787, 0.646, 0.9609], ["O", 0.4066, 0.5251, 0.8477], ["O", 0.5795, 0.3208, 0.6864], ["Nd", 0.0971, 0.6538, 0.9374]]}, "definitions": "The barrier for holes is the channel's valence edge less the insulator's, and that for electrons is the insulator's conduction edge less the channel's. By our own rule, the glass's valence edge passes over one filled level for every 20 anions, which in oxides usually puts it 0.2 to 0.7 eV under the highest, and with nitrogen can put it further. Its conduction edge passes over up to as many empty levels that are spread over fewer than ten atoms.", "run_times": ["r²SCAN and HSE06 on the channel's crystal in our DFT code (4 atoms): 11 s on 16 vCPUs (Intel Xeon).", "melt, quench and vibrations of the glass with PET-MAD, 6 runs (98 atoms): 2,067 to 2,386 s each on 4 vCPUs (AMD EPYC).", "r²SCAN relaxation of the glass in our DFT code, 6 runs (98 atoms): 191 to 723 s each on 16 vCPUs (AMD EPYC, Intel Xeon).", "levels of the glass in our DFT code, once with HSE06 and twice with dielectric-dependent PBE0, 6 runs (98 atoms): 285 to 993 s each on 16 vCPUs (AMD EPYC, Intel Xeon).", "melt and quench of the insulator on the channel with PET-MAD, 10 runs (283 atoms): 814 to 1,801 s each on 16 vCPUs (AMD EPYC, Intel Xeon).", "r²SCAN relaxation of the stack in our DFT code, 10 runs (373 atoms): 473 to 1,385 s each on 16 vCPUs (AMD EPYC, Intel Xeon)."]}